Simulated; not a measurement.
{"formula": "CrRhZnGa", "space_group": "F-43m", "property": "Bader charges", "method": {"name": "r²SCAN, with Bader's analysis of the density", "program": "our DFT code", "known_error": "In our tests on over 100 crystals, our DFT code's and VASP's mean charges of an element differed by 0.01 e in the median, and by about 0.3 e at most, in perchlorates, where our DFT code's match a calculation with all the electrons."}, "notes": ["A Bader charge is not an oxidation state: in a salt it's usually smaller, and in an alloy it also counts how the atoms share the space.", "Our own script averages the atoms' charges, and gives any maximum of the density on a bond between two like atoms of a non-metal or metalloid to those atoms.", "Electrons between the atoms, as in an electride, count as an atom's unless the density has a maximum there.", "The remaining notes are on the crystal's structure and ground state.", "r²SCAN puts the magnetic metals Cr, Fe and Co too low in energy beside many of their compounds, so one that has been made can seem unstable, most of all where that element is among its competing phases.", "r²SCAN can give a metal moments that are too large, or that the real one lacks, and can choose the wrong order."], "structure": {"cell": {"a": 6.03}, "sites": [["Cr", "4a", 0, 0, 0], ["Rh", "4b", 0.5, 0.5, 0.5], ["Zn", "4c", 0.25, 0.25, 0.25], ["Ga", "4d", 0.75, 0.75, 0.75]], "relaxed_in": "r²SCAN", "starting_structure": "a calculated one from the Open Quantum Materials Database"}, "values": {"mean_charges_e": {"Cr": 0.69, "Rh": -0.97, "Zn": 0.16, "Ga": 0.12}, "mean_basin_volumes_Å3": {"Cr": 11.4, "Rh": 18.2, "Zn": 11.9, "Ga": 13.3}}, "ground_state": {"method": "r²SCAN", "program": "our DFT code", "energy_above_hull_meV_per_atom": 35, "magnetic_order": "ferromagnetic"}, "run_times": {"this_property": ["Our DFT code, r²SCAN single point with Bader charges (4 atoms, 16×16×16 k-mesh, spin-polarised): 49 s on 4 vCPUs (AMD EPYC)."]}}